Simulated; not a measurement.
{"formula": "InTi4Te8", "space_group": "R-3m", "property": "magnetic ordering temperature, exchange couplings and magnons", "method": {"name": "r²SCAN linear response, with a classical Monte Carlo", "program": "The DFT code and UppASD 6.0.2"}, "notes": ["The spins are turned slightly, with all the electrons free to relax, and the energy is mapped on E = −Σ J e·e over pairs of unit vectors, so a positive J favours parallel spins.", "The Curie–Weiss temperature is much rougher than an ordering temperature, and can have the wrong sign where couplings compete.", "A coupling's neighbours are the number of such pairs that an atom of its first site has, on average.", "An element's sites are numbered as they come in the structure.", "The values leave out spin–orbit coupling."], "caution": "Some of these results are doubtful; see the notes after them.", "values": {"curie_temperature_K": 46, "mean_field_temperature_K": 69, "curie_weiss_temperature_K": 69, "model_keeps_the_order": true, "magnon_bandwidth_meV": 69, "mean_spins_with_what_they_induce_μB": {"Ti1": 0.93}, "chief_couplings": [{"pair": "Ti1–Ti1", "distance_Å": 7.65, "neighbours": 6, "J_meV": 3.13}, {"pair": "Ti1–Ti1", "distance_Å": 8.8, "neighbours": 6, "J_meV": 0.43}, {"pair": "Ti1–Ti1", "distance_Å": 13.26, "neighbours": 6, "J_meV": -0.86}, {"pair": "Ti1–Ti1", "distance_Å": 13.95, "neighbours": 12, "J_meV": 0.09}]}, "structure": {"cell": {"a": 7.654, "c": 22.822}, "sites": [["In", "3a", 0, 0, 0], ["Ti", "3b", 0, 0, 0.5], ["Ti", "9d", 0.5, 0, 0.5], ["Te", "6c", 0, 0, 0.2409], ["Te", "18h", 0.1654, 0.8346, 0.5738]], "relaxed_in": "r²SCAN+rVV10", "starting_structure": "a calculated one from the Alexandria database"}, "ground_state": {"method": "r²SCAN+rVV10", "program": "dft", "energy_above_hull_meV_per_atom": 44, "magnetic_order": "ferromagnetic"}, "notes_on_the_results": {"notes": ["In this calculation it is a metal. The moment on Ti2 (0.23 μB) counts as induced, and not as a spin. Induced moments are by Hirshfeld's partitioning.", "All of one atom's couplings add up to: Ti1 +18.0 meV. The model fades them out between 12 and 24 Å, and each sum is of the faded ones, though the chief couplings are given whole.", "In the model this order is stable against every small turn, so no spiral, canting or other order lies lower. But the DFT code, with all the couplings that its k-mesh gives and none faded out, warned that the order is unstable. So it is doubtful that the order holds, though the model keeps it.", "Moments this small change their size as they turn, which the model leaves out, so the temperatures may be wrong by a factor of two or more.", "The magnons are from linear spin-wave theory without anisotropy, and the stiffness D of ħω = Dq² is 227 meV Å², the geometric mean of three principal values that run from 180 to 380. That is an exchange stiffness A of 0.22 pJ/m. But the long waves depend too much on distant couplings for that to be given as a value. The higher magnons would be broadened by the electrons' spin flips. The model holds these small moments at a fixed size, so its magnons may be far off.", "The response is on a k-mesh of 245 points, with a smearing of 0.1 eV.", "A metal's distant couplings converge slowly. In our test on 142 metals of up to 16 atoms, by the force theorem, a k-mesh 1.5 times as fine, with the couplings faded out by 36 Å, changed the mean-field temperature by a median 1%. It changed those stiffnesses and magnon speeds that we would give as values by a median 3%, and one in ten by over 14%, and it reversed the order's stability against small turns in 9 of the metals.", "The remaining notes are on the crystal's structure and ground state.", "DFT often gives a metal weak moments that the real one lacks, so this one's may not be real."]}, "run_times": {"this_property": ["r²SCAN single point (13 atoms, 50 k-points, spin-polarised, light settings): 17 s on 4 vCPUs (AMD EPYC).", "r²SCAN single point with exchange couplings (13 atoms, 245 k-points, spin-polarised): 6.7 min on 16 vCPUs (Intel Xeon).", "UppASD, classical Heisenberg Monte Carlo temperature scan with the model's ground state and spin waves (1 spin and 70 couplings per cell, supercells of some thousands of spins): 2.6 min on 2 vCPUs (AMD EPYC).", "Together these used 1.9 vCPU-hours."]}}